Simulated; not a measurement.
{"material": "amorphous SiO₂/largely crystalline HfO₂ with an oxide layer of 50% La and 50% U", "family": "dipole layers between amorphous silica and largely crystalline hafnia", "design": {"dopant": "U", "codopant": "La", "share": 50}, "added_cations_1e14_per_cm2": {"La": 3.63, "U": 3.63}, "method": "Learned potentials made this structure. NEP89 quenched the two films, and PET-MAD relaxed them, and then, with every mass set to 25 u, melted the middle of the stack at 5000 K, held it at 3200 K for 4.5 ps, cooled it to 1400 K in 9 ps and then to 100 K, and relaxed it. r²SCAN at 500 eV (PAW, Γ point, dipole correction) then relaxed it for up to 12 steps, towards 0.12 eV/Å. Atoms tagged 0 stayed where the potentials put them, and those tagged 2 moved as one body. The undoped stacks' and crystalline oxides' values were calculated beforehand in the DFT code, with the same PAW files. A threshold shift is the vacuum step of a blank, which is the same stack with a layer of HfO₂, less this stack's.", "check_against_measurements": "This method missed its check: for six elements, differences between mean shifts were 0.32 V off, where 0.25 was allowed and predicting no change gives 0.44. That supports a large change's direction, and not its size. The other quantities are unchecked. No measured shift was compared for U.", "limits": "There is no silicon channel, gate metal or fixed charge, and the layer was put at the interface by hand. The potentials have no explicit long-range electrostatics. PET-MAD's energies favour large dipoles more than r²SCAN's do, so it probably exaggerates differences between layers. The slab's free faces can set its gap. The melt's height is fixed by an assumed volume for each oxide, which the added thickness mostly repeats.", "note": "This is one small glass. Its step scatters from glass to glass by 0.6 to 1.2 V, depending on the layer, so only the mean of many is a prediction. A state's shares are as the DFT code divides it among the atoms, and another division would give other shares.", "zero_of_the_shifts": "The blank only adds HfO₂ to HfO₂, which should shift nothing, yet its vacuum step lies 0.26 ± 0.05 V from that of the stack with no layer, for an unknown cause. So the zero of these shifts is unsure by about that much, and those from the blank were mostly more negative than the measured ones.", "threshold_shift_of_all_cells_V": {"mean": -0.339, "standard_error": 0.064, "cells": 125, "mean_from_the_stack_with_no_layer": -0.081}, "r2SCAN": {"vacuum_step_hafnia_less_silica_eV": -0.975, "slab_gap_eV": 1.337, "highest_filled_state_shares": {"Si": 0.0, "O": 0.95, "Hf": 0.05, "U": 0.0, "La": 0.0}, "lowest_empty_state_shares": {"Si": 0.0, "O": 0.1, "Hf": 0.0, "U": 0.9, "La": 0.0}, "threshold_shift_V": -0.625, "largest_force_left_eV_per_angstrom": 0.726, "dopants": {"La": {"effective_coordination_number": 4.97, "oxygen_bond_angstrom": 2.399, "share_of_its_oxygens_on_Si": 0.48, "share_of_its_oxygens_on_Hf": 0.29}, "U": {"effective_coordination_number": 4.24, "oxygen_bond_angstrom": 1.988, "share_of_its_oxygens_on_Si": 0.17, "share_of_its_oxygens_on_Hf": 0.44}}, "Si_O_Si_bridges": 42, "oxygens_on_one_Si": 12, "O_O_bonds": 0}, "structure_from_the_learned_potentials": {"cell_angstrom": [10.5, 10.5, 30.0], "elements": "Si Si Si Si O Si O O O O O O O O Si O Si O O O O Si Si O Si O Si Si O Si O Si O O Si O O Si Si O Si O O O Si O Si O O O O O O O O Si O O O Si O O O O O O Si O O O Si O O O O Hf Hf Hf O O Hf O Hf O Hf O O Hf O O Hf Hf O O Hf Hf O O Hf Hf O O O O Hf O O Hf O Hf O O Hf O O O O O O O Hf O O O O Hf Hf O O O O O Hf Hf O O O O O O O O Hf Hf O U O O O O O O La La O La La O O O O O U O U O O O U O", "tags": "10110101010010101001100110010000001010010001110011011111001011010101111012222222211112211112212111111122111221212121221211121121221112221212222211111111111111111111111111", "positions_angstrom": [[5.258, 10.314, 11.835], [0.029, 0.477, 6.243], [3.818, 2.405, 11.884], [1.922, 2.391, 9.837], [0.359, 4.674, 5.604], [9.515, 2.682, 10.978], [9.82, 3.483, 7.626], [9.139, 1.237, 11.605], [0.684, 6.24, 7.814], [6.846, 0.023, 11.695], [0.181, 1.954, 5.592], [3.672, 9.9, 7.895], [10.459, 7.6, 9.893], [10.15, 7.222, 5.615], [4.325, 3.925, 9.526], [7.643, 7.976, 5.693], [10.375, 6.089, 9.25], [6.54, 6.491, 7.491], [8.519, 3.264, 5.323], [2.647, 8.324, 9.832], [5.18, 8.976, 12.808], [5.299, 6.483, 8.503], [2.772, 0.63, 7.294], [3.236, 3.6, 12.761], [8.401, 10.333, 11.397], [7.267, 3.893, 7.545], [9.726, 9.904, 8.764], [10.396, 8.457, 13.017], [4.418, 3.445, 7.994], [9.18, 8.419, 6.12], [9.658, 9.838, 5.444], [4.358, 3.107, 6.424], [4.987, 6.878, 5.412], [2.139, 1.494, 8.522], [4.144, 6.448, 14.973], [1.559, 10.446, 6.452], [4.554, 10.073, 10.41], [0.732, 6.16, 6.184], [6.57, 6.749, 5.903], [5.162, 7.972, 9.12], [3.713, 6.039, 6.075], [9.44, 8.628, 7.739], [3.912, 6.239, 7.679], [4.87, 2.951, 10.702], [3.988, 9.076, 9.278], [7.881, 4.741, 17.298], [8.556, 4.02, 8.5], [9.779, 0.637, 7.688], [4.587, 1.097, 12.526], [5.476, 6.264, 13.936], [2.232, 6.563, 5.682], [0.364, 2.528, 10.137], [5.188, 5.32, 9.639], [10.277, 6.911, 13.342], [8.409, 3.201, 9.902], [1.136, 8.622, 10.317], [7.074, 5.351, 5.252], [8.817, 5.601, 8.823], [9.681, 3.606, 12.313], [9.993, 3.36, 6.015], [0.493, 5.236, 10.441], [2.585, 1.648, 11.101], [3.708, 4.437, 5.727], [0.632, 9.968, 9.565], [3.584, 1.677, 6.335], [4.551, 7.989, 15.493], [7.146, 3.866, 5.921], [2.689, 3.855, 9.732], [1.101, 8.748, 11.93], [8.531, 9.925, 9.839], [9.503, 3.503, 13.962], [5.812, 2.971, 5.69], [5.879, 3.252, 19.023], [0.735, 6.722, 24.695], [7.739, 6.722, 24.688], [4.238, 0.103, 23.217], [5.988, 2.768, 24.318], [7.738, 0.105, 23.219], [5.988, 4.238, 22.925], [9.49, 6.767, 22.732], [9.487, 2.767, 24.324], [0.76, 3.619, 17.324], [2.48, 7.078, 20.604], [5.537, 2.124, 14.567], [0.756, 9.689, 19.471], [5.989, 6.766, 22.732], [9.488, 4.239, 22.934], [4.234, 4.477, 19.49], [2.711, 6.739, 14.283], [4.222, 2.985, 20.947], [4.261, 9.638, 19.313], [7.738, 5.353, 23.215], [7.734, 3.915, 24.745], [0.792, 2.931, 20.795], [0.738, 5.355, 23.22], [7.608, 4.378, 19.262], [4.138, 0.384, 21.001], [7.769, 7.337, 15.267], [1.968, 2.007, 17.34], [2.503, 1.834, 20.673], [4.238, 10.069, 17.19], [4.224, 5.658, 21.121], [2.484, 1.519, 22.735], [2.487, 9.491, 22.934], [9.473, 1.911, 20.63], [0.772, 0.389, 21.098], [2.286, 0.676, 18.987], [0.736, 0.105, 23.22], [5.99, 1.515, 22.735], [6.0, 7.079, 20.597], [2.484, 6.77, 22.736], [5.866, 5.736, 19.136], [4.238, 5.354, 23.216], [9.389, 1.99, 14.497], [4.24, 6.72, 24.69], [7.787, 8.148, 20.729], [9.487, 9.49, 22.928], [4.239, 3.913, 24.743], [4.35, 5.305, 16.062], [5.989, 9.488, 22.928], [5.924, 1.858, 20.621], [7.779, 0.334, 21.026], [7.834, 5.64, 20.925], [0.737, 1.473, 24.695], [0.724, 5.646, 21.072], [9.578, 6.999, 20.524], [2.488, 2.767, 24.32], [9.596, 0.595, 19.071], [7.736, 9.164, 24.745], [0.735, 9.165, 24.746], [0.756, 8.197, 20.893], [6.895, 9.952, 14.775], [0.766, 4.396, 19.28], [2.486, 8.018, 24.322], [4.238, 9.162, 24.744], [0.738, 3.915, 24.748], [1.304, 7.775, 16.514], [7.738, 1.472, 24.694], [4.237, 8.163, 20.81], [4.237, 1.471, 24.689], [2.488, 4.24, 22.931], [9.487, 1.518, 22.738], [5.988, 8.016, 24.318], [9.487, 8.017, 24.318], [7.641, 2.868, 20.841], [6.454, 8.111, 14.184], [1.108, 0.264, 16.59], [7.841, 9.609, 17.31], [5.939, 8.482, 19.04], [2.639, 3.157, 19.01], [8.3, 4.409, 14.567], [6.665, 1.658, 16.718], [9.273, 0.182, 15.654], [9.751, 5.57, 16.212], [8.98, 9.193, 12.45], [6.29, 4.071, 15.738], [1.43, 5.224, 12.598], [9.615, 8.536, 19.033], [3.205, 10.264, 14.679], [2.465, 8.604, 19.067], [2.532, 5.69, 19.136], [9.417, 3.406, 19.263], [7.763, 9.717, 19.186], [9.908, 5.904, 18.832], [5.148, 0.805, 15.849], [5.942, 0.484, 19.165], [3.674, 2.231, 16.494], [0.339, 4.28, 14.489], [2.264, 8.974, 15.572], [0.302, 9.302, 14.369]]}, "structure_after_r2SCAN": {"cell_angstrom": [10.5, 10.5, 30.0], "elements": "Si Si Si Si O Si O O O O O O O O Si O Si O O O O Si Si O Si O Si Si O Si O Si O O Si O O Si Si O Si O O O Si O Si O O O O O O O O Si O O O Si O O O O O O Si O O O Si O O O O Hf Hf Hf O O Hf O Hf O Hf O O Hf O O Hf Hf O O Hf Hf O O Hf Hf O O O O Hf O O Hf O Hf O O Hf O O O O O O O Hf O O O O Hf Hf O O O O O Hf Hf O O O O O O O O Hf Hf O U O O O O O O La La O La La O O O O O U O U O O O U O", "tags": "10110101010010101001100110010000001010010001110011011111001011010101111012222222211112211112212111111122111221212121221211121121221112221212222211111111111111111111111111", "positions_angstrom": [[5.188, 10.265, 11.858], [0.029, 0.477, 6.243], [3.834, 2.416, 11.844], [1.909, 2.355, 9.855], [0.359, 4.674, 5.604], [9.458, 2.677, 10.981], [9.82, 3.483, 7.626], [8.972, 1.284, 11.662], [0.684, 6.24, 7.814], [6.807, -0.244, 11.74], [0.181, 1.954, 5.592], [3.672, 9.9, 7.895], [10.48, 7.578, 9.924], [10.15, 7.222, 5.615], [4.314, 3.923, 9.516], [7.643, 7.976, 5.693], [10.37, 6.09, 9.228], [6.54, 6.491, 7.491], [8.519, 3.264, 5.323], [2.657, 8.282, 9.778], [4.905, 9.009, 12.884], [5.299, 6.483, 8.503], [2.772, 0.63, 7.294], [3.176, 3.606, 12.668], [8.378, 10.313, 11.418], [7.267, 3.893, 7.545], [9.726, 9.904, 8.764], [10.554, 8.606, 13.035], [4.418, 3.445, 7.994], [9.18, 8.419, 6.12], [9.658, 9.838, 5.444], [4.358, 3.107, 6.424], [4.987, 6.878, 5.412], [2.139, 1.494, 8.522], [4.175, 6.95, 15.624], [1.559, 10.446, 6.452], [4.515, 10.079, 10.416], [0.732, 6.16, 6.184], [6.57, 6.749, 5.903], [5.174, 7.977, 9.121], [3.713, 6.039, 6.075], [9.44, 8.628, 7.739], [3.912, 6.239, 7.679], [4.889, 2.943, 10.675], [3.99, 9.071, 9.266], [8.056, 5.61, 16.964], [8.556, 4.02, 8.5], [9.779, 0.637, 7.688], [4.638, 1.13, 12.545], [5.366, 6.582, 14.453], [2.232, 6.563, 5.682], [0.351, 2.443, 10.218], [5.164, 5.326, 9.648], [10.479, 7.067, 13.431], [8.389, 3.17, 9.867], [1.162, 8.617, 10.282], [7.074, 5.351, 5.252], [8.817, 5.601, 8.823], [9.597, 3.7, 12.222], [9.993, 3.36, 6.015], [0.505, 5.191, 10.374], [2.629, 1.6, 11.084], [3.708, 4.437, 5.727], [0.649, 9.951, 9.53], [3.584, 1.677, 6.335], [4.78, 8.471, 15.92], [7.146, 3.866, 5.921], [2.677, 3.826, 9.746], [1.197, 8.806, 11.883], [8.548, 9.944, 9.857], [9.415, 3.819, 13.862], [5.812, 2.971, 5.69], [6.108, 4.276, 18.578], [0.866, 7.801, 24.335], [7.87, 7.8, 24.328], [4.37, 1.182, 22.857], [6.119, 3.846, 23.958], [7.869, 1.184, 22.859], [6.119, 5.317, 22.565], [9.621, 7.845, 22.372], [9.618, 3.846, 23.964], [0.834, 4.634, 17.002], [2.598, 8.084, 20.224], [5.464, 2.902, 14.162], [0.847, 10.724, 19.015], [6.12, 7.844, 22.372], [9.62, 5.317, 22.574], [4.396, 5.54, 18.92], [2.682, 7.275, 15.103], [4.366, 4.07, 20.468], [4.362, 10.699, 18.982], [7.87, 6.432, 22.854], [7.865, 4.994, 24.385], [0.954, 3.984, 20.47], [0.869, 6.434, 22.86], [7.859, 5.459, 18.97], [4.273, 1.466, 20.668], [8.001, 8.12, 15.107], [1.906, 2.913, 17.054], [2.672, 2.89, 20.311], [4.286, 10.948, 16.864], [4.352, 6.729, 20.682], [2.616, 2.597, 22.375], [2.618, 10.57, 22.574], [9.624, 2.9, 20.289], [0.87, 1.432, 20.692], [2.482, 1.652, 18.672], [0.867, 1.184, 22.86], [6.121, 2.594, 22.374], [6.069, 8.104, 20.266], [2.615, 7.848, 22.376], [6.096, 6.774, 18.808], [4.369, 6.432, 22.856], [9.099, 2.4, 14.546], [4.371, 7.799, 24.33], [7.875, 9.22, 20.448], [9.618, 10.568, 22.568], [4.37, 4.992, 24.383], [4.455, 5.842, 16.756], [6.12, 10.566, 22.568], [6.066, 2.961, 20.251], [7.925, 1.423, 20.692], [7.951, 6.724, 20.655], [0.868, 2.551, 24.335], [0.856, 6.708, 20.719], [9.676, 8.057, 20.214], [2.619, 3.846, 23.96], [9.666, 1.587, 18.704], [7.868, 10.242, 24.385], [0.866, 10.244, 24.386], [0.912, 9.243, 20.439], [6.648, 10.406, 14.572], [0.873, 5.412, 18.995], [2.618, 9.096, 23.962], [4.37, 10.241, 24.384], [0.869, 4.994, 24.388], [0.896, 8.432, 16.718], [7.869, 2.551, 24.334], [4.285, 9.248, 20.445], [4.368, 2.55, 24.329], [2.619, 5.318, 22.571], [9.618, 2.597, 22.378], [6.119, 9.094, 23.958], [9.618, 9.095, 23.958], [7.792, 3.954, 20.509], [6.321, 8.501, 14.318], [1.046, 0.802, 16.659], [7.816, 10.481, 17.032], [6.037, 9.518, 18.744], [2.731, 4.119, 18.565], [8.353, 4.948, 14.319], [6.345, 2.272, 16.399], [9.25, 0.401, 15.319], [9.98, 6.211, 15.802], [9.107, 9.286, 12.478], [6.488, 4.574, 15.746], [1.464, 5.21, 12.447], [9.659, 9.547, 18.71], [3.062, 10.452, 14.65], [2.597, 9.574, 18.513], [2.597, 6.694, 18.766], [9.584, 4.324, 18.901], [7.846, 10.727, 18.919], [9.808, 6.802, 18.631], [4.951, 1.524, 15.304], [6.07, 1.507, 18.866], [3.381, 2.893, 15.882], [0.387, 4.395, 14.284], [2.197, 9.428, 15.91], [0.45, 9.531, 14.32]]}, "run_times": ["melt and quench of 2 cells with the learned potential PET-MAD, 64 runs (170 atoms): 2,102 to 7,234 s each on 4 vCPUs (AMD EPYC, Intel Xeon).", "r²SCAN relaxation, 128 runs (170 atoms): 391 to 4,549 s each on 16 vCPUs (AMD EPYC, Intel Xeon).", "HSE06 single point, 4 runs (170 atoms): 601 to 2,364 s each on 16 vCPUs (AMD EPYC, Intel Xeon)."]}